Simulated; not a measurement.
{"material": "ZrO2 with La on 12.5% of the cation sites and compensating vacancies on 3.12% of the O sites, as a (111) film at +2% biaxial strain", "series": ["ZrO2 with 2n La on cation sites and n anion vacancies, in a cell of 32 formula units, as a (111) film at +2% strain: the number n changes", "Fluorite oxides with 4 La on cation sites and 2 anion vacancies, in a cell of 32 formula units, as a (111) film at +2% strain: the host changes", "ZrO2 with 4 X on cation sites and 2 anion vacancies, in a cell of 32 formula units, as a (111) film at +2% strain: the element X changes", "ZrO2 with 4 La on cation sites and 2 anion vacancies, in a cell of 32 formula units, as a (111) film: the strain changes"], "method": "Plane-wave PAW DFT in our DFT code, with static nuclei, in a neutral periodic cell of 32 formula units, Zr28La4O62. Structures were searched with the learned potential PET-MAD, which also proposed the steps, and relaxed on r²SCAN+rVV10's forces at the k-point (¼, ¼, ¼). Values in r²SCAN, PBEsol and LDA are each relaxed again in that functional, on its own lattice, and HSE06's are single points on the r²SCAN+rVV10 structures. Energies, gaps and charges are taken on four k-points that include Γ, after a search for lower electronic states, which also tries spin in the main method, and in the others if the gap is narrow. A gap is between the last filled and the first empty level there, a defect's included. The smooth cutoff is centred at 570 eV, or 510 eV in HSE06. The film is a bulk cell with no surfaces, whose plane is held at this strain from the same composition's stress-free polar phase (positive is tensile). It can stretch and shear out of that plane. The polar phase's long axis is a, its polar and spacer layers alternate along b, and its polar axis is c. Space groups are those of the pure oxides. Each phase was tested for a plateau by relaxing its atoms further, towards 0.001 eV/Å, and then its cell if they moved, and any fall of over 0.5 meV per formula unit was kept. The cations are in one fixed quasi-random arrangement. Coordinations are Hoppe's effective ones, with their weighted bond lengths. PET-MAD tried each compensating vacancy or guest anion on each site in turn, separately in each stress-free phase. With several such vacancies that reaches only a few of their arrangements, so a phase's lowest one may lie several to tens of meV per formula unit under the one that is given. The search for the tetragonal phase leans against forms in which Hf and Zr lose their eighth bond, and of two searches for a sevenfold phase, one that keeps it whole is preferred to one that half collapses. Each rival phase is clamped to the same plane, in the lowest of the orientations that fit it best. The polar phase has the film's named orientation, and is listed again in its own lowest one, which is the fair match for its rivals. Lattices are in the first one's axes. The orientations that are tried follow the pure phase's shape and symmetry, so with dopants or vacancies an untried one can lie lower. The other methods keep the main one's orientations, which needn't be their lowest, as the functionals differ in how far they favour a denser one. A phase that wasn't found may last in an orientation that fits less well. Two cells' levels are lined up by the mean electrostatic potential at their O atoms. There is no vibrational, surface or interface energy.", "known_errors": ["The checks against measurements give mean differences, for r²SCAN+rVV10 unless another method is named. Our marks were set beforehand. A value's is in brackets, and changes between compositions or stresses have to be within 50% of their size, with 80% going the right way.", "The polar phase's lattice constants, against measured ones of HfO2 with Ce, Y or Zr and of ZrO2: 0.6% off on 16 values (mark 1%). This met our marks.", "The HSE06 gap, against a film of Hf0.5Zr0.5O2: 6% too high on 1 value (mark 10%). This met our marks.", "The tetragonal phase's energy over the monoclinic's at 0 K, against the heats of that change in hot HfO2 and ZrO2: 28% too high on 2 values (mark 30%); the change is 98% off. This missed our marks.", "Whether the dopants with which one lab found a high remanent polarisation (Y, La, Sr, Ba, Nd, Sm and Er) favour polar over monoclinic HfO2, at 6.25%, more than those with a low one (Al, Ga, In, Mg, Co and Ni): 42 of 42 pairs go the right way. This met our marks. The order within either group wasn't tested.", "Which way HfO2's phases move with more Y, Sr, Ba, Mg or Ce, against experiment: 5 of 6 go the right way. This met our marks. The wrong one is Mg's.", "Other dopants weren't checked, nor the effects of vacancies or strain.", "VASP's r²SCAN+rVV10 differs by 6% on 23 energies (of 36 meV per formula unit on average).", "In undoped crystals, on 33 energies (of 47 meV per formula unit on average), the differences from the RPA are 6% for r²SCAN+rVV10, 33% for r²SCAN, 13% for PBEsol, 35% for LDA and 50% for HSE06.", "A doped cell's stress-free phases are searched twice, the second time harder. So a lower form may remain.", "Another quasi-random arrangement of the dopants changed 84 energies between phases by 24% on average, and 28 meV per formula unit at most."], "doubts": ["Some of these results are doubtful; see the notes after them."], "energy_over_the_monoclinic_phase_meV_per_formula_unit": {"antipolar orthorhombic (Pbca)": {"r²SCAN+rVV10": -25.7, "r²SCAN": -16.3, "PBEsol": -18.6, "LDA": -33.2, "HSE06": -13.7, "methods_agree_on_the_sign": "yes"}, "tetragonal (P4₂/nmc)": {"r²SCAN+rVV10": -54.8, "r²SCAN": -47.5, "PBEsol": -52.3, "LDA": -73.8, "HSE06": -47.8, "methods_agree_on_the_sign": "yes"}}, "lowest_of_these": {"r²SCAN+rVV10": "tetragonal", "r²SCAN": "tetragonal", "PBEsol": "tetragonal", "LDA": "tetragonal", "HSE06": "tetragonal"}, "phases": {"polar orthorhombic (Pca2₁)": {"search": "PET-MAD relaxed 17 starts, of which 17 kept this phase, and r²SCAN+rVV10 refined 1.", "not_found": "In r²SCAN+rVV10 it relaxed to a structure nearer to the tetragonal phase. It ended 0.27 Å rms from the pure tetragonal phase, with 2 atoms over 0.7 Å from its sites, and 14% of the way to the polar phase. That end lies at -44.9 meV per formula unit from the monoclinic phase."}, "monoclinic (P2₁/c)": {"search": "PET-MAD relaxed 20 starts, of which 20 kept this phase, and r²SCAN+rVV10 refined 3.", "r²SCAN+rVV10": {"a_b_c_A": [5.2, 5.384, 5.084], "angles_deg": [90.8, 94.5, 90.4], "volume_per_cation_site_A3": 35.47, "by_element": {"La": {"coordination": 6.6, "bond_A": 2.402, "bader_charge_e": 2.15}, "Zr": {"coordination": 6.4, "bond_A": 2.136, "bader_charge_e": 2.67}, "O": {"coordination": 3.2, "bond_A": 2.147, "bader_charge_e": -1.34}}, "mean_stress_in_the_plane_GPa": -1.5}, "r²SCAN": {"a_b_c_A": [5.226, 5.392, 5.097], "angles_deg": [90.8, 94.4, 90.4]}, "PBEsol": {"a_b_c_A": [5.185, 5.374, 5.067], "angles_deg": [90.8, 94.5, 90.4]}, "LDA": {"a_b_c_A": [5.128, 5.34, 5.03], "angles_deg": [90.7, 94.5, 90.4]}, "gap_eV": {"r²SCAN+rVV10": 4.03, "r²SCAN": 4.09, "PBEsol": 3.58, "LDA": 3.52, "HSE06": 5.13}, "lowest_sites_found": [{"what": "anion vacancy", "bonded_sites": ["La", "Zr", "Zr"], "nearest_dopant_A": 2.1, "nearest_vacancy_A": 5.6}, {"what": "anion vacancy", "bonded_sites": ["Zr", "Zr", "Zr"], "nearest_dopant_A": 3.5, "nearest_vacancy_A": 5.6}]}, "antipolar orthorhombic (Pbca)": {"search": "PET-MAD relaxed 22 starts, of which 22 kept this phase, and r²SCAN+rVV10 refined 4.", "r²SCAN+rVV10": {"a_b_c_A": [5.309, 5.174, 5.213], "angles_deg": [91.7, 91.7, 91.5], "volume_per_cation_site_A3": 35.76, "by_element": {"La": {"coordination": 7.1, "bond_A": 2.444, "bader_charge_e": 2.16}, "Zr": {"coordination": 6.5, "bond_A": 2.154, "bader_charge_e": 2.68}, "O": {"coordination": 3.3, "bond_A": 2.169, "bader_charge_e": -1.35}}, "mean_stress_in_the_plane_GPa": 5.5}, "r²SCAN": {"a_b_c_A": [5.327, 5.184, 5.228], "angles_deg": [91.7, 91.7, 91.6]}, "PBEsol": {"a_b_c_A": [5.292, 5.162, 5.198], "angles_deg": [91.7, 91.7, 91.5]}, "LDA": {"a_b_c_A": [5.239, 5.132, 5.157], "angles_deg": [91.7, 91.7, 91.5]}, "gap_eV": {"r²SCAN+rVV10": 3.98, "r²SCAN": 3.98, "PBEsol": 3.52, "LDA": 3.55, "HSE06": 5.08}, "lowest_sites_found": [{"what": "anion vacancy", "bonded_sites": ["Zr", "Zr", "Zr"], "nearest_dopant_A": 4.3, "nearest_vacancy_A": 3.0}, {"what": "anion vacancy", "bonded_sites": ["Zr", "Zr", "Zr", "Zr"], "nearest_dopant_A": 4.5, "nearest_vacancy_A": 3.0}]}, "tetragonal (P4₂/nmc)": {"search": "PET-MAD relaxed 19 starts, of which 19 kept this phase, and r²SCAN+rVV10 refined 3.", "r²SCAN+rVV10": {"a_b_c_A": [5.202, 5.204, 5.274], "angles_deg": [90.7, 92.2, 92.4], "volume_per_cation_site_A3": 35.64, "by_element": {"La": {"coordination": 7.6, "bond_A": 2.454, "bader_charge_e": 2.15}, "Zr": {"coordination": 6.5, "bond_A": 2.154, "bader_charge_e": 2.68}, "O": {"coordination": 3.3, "bond_A": 2.172, "bader_charge_e": -1.35}}, "mean_stress_in_the_plane_GPa": 4.4, "rms_shift_from_the_pure_phase_A": 0.3, "share_of_Hf_and_Zr_with_eight_bonds_of_those_that_vacancies_allow": 0.33}, "r²SCAN": {"a_b_c_A": [5.216, 5.219, 5.294], "angles_deg": [90.6, 92.2, 92.4]}, "PBEsol": {"a_b_c_A": [5.187, 5.194, 5.253], "angles_deg": [90.7, 92.3, 92.4]}, "LDA": {"a_b_c_A": [5.146, 5.16, 5.187], "angles_deg": [91.0, 92.5, 92.2]}, "gap_eV": {"r²SCAN+rVV10": 4.35, "r²SCAN": 4.37, "PBEsol": 3.86, "LDA": 3.84, "HSE06": 5.49}, "lowest_sites_found": [{"what": "anion vacancy", "bonded_sites": ["Zr", "Zr", "Zr", "Zr"], "nearest_dopant_A": 4.0, "nearest_vacancy_A": 6.3}, {"what": "anion vacancy", "bonded_sites": ["Zr", "Zr", "Zr", "Zr"], "nearest_dopant_A": 4.2, "nearest_vacancy_A": 6.3}]}, "best-oriented polar": {"search": "PET-MAD relaxed 22 starts, of which 18 kept this phase, and r²SCAN+rVV10 refined 3.", "not_found": "In r²SCAN+rVV10 it relaxed to a structure nearer to the tetragonal phase. It ended 0.27 Å rms from the pure tetragonal phase, with 2 atoms over 0.7 Å from its sites, and 14% of the way to the polar phase. That end lies at -44.9 meV per formula unit from the monoclinic phase."}, "non-polar orthorhombic (Pbcn)": {"not_found": "It wasn't found without stress, so it wasn't tried as a film."}}, "r²SCAN+rVV10_structure_of_the_polar_start's_end": {"cell_A": [[10.534, -0.119, -0.215], [-0.226, 10.366, -0.215], [-0.226, -0.119, 10.383]], "fractional_positions": {"La": "0.9863 0.9985 0.0122; 0.2473 0.4997 0.2679; 0.4889 0.4986 0.5082; 0.5009 0.7577 0.7632", "Zr": "0.0169 0.0106 0.5144; 0.0052 0.2516 0.2749; 0.0031 0.2547 0.7755; 0.9972 0.5096 0.0219; 0.9996 0.4943 0.5182; 0.9949 0.7567 0.2877; 0.0055 0.7348 0.7685; 0.2366 0.9952 0.2516; 0.2394 0.9877 0.7728; 0.2517 0.2375 0.0039; 0.2725 0.2197 0.5022; 0.2426 0.4955 0.7612; 0.2505 0.7411 0.0172; 0.2367 0.7504 0.5286; 0.5079 0.0160 0.9975; 0.5297 0.0152 0.5125; 0.5028 0.2579 0.2343; 0.4966 0.2668 0.7608; 0.4963 0.5074 0.0072; 0.5056 0.7560 0.2529; 0.7350 0.0203 0.2487; 0.7509 0.0153 0.7635; 0.7507 0.2676 0.0041; 0.7487 0.2604 0.4897; 0.7500 0.5078 0.2559; 0.7512 0.4989 0.7542; 0.7488 0.7424 0.0133; 0.7391 0.7384 0.5004", "O": "0.1482 0.1337 0.1356; 0.1139 0.1214 0.3790; 0.1695 0.1126 0.6269; 0.1148 0.1194 0.8705; 0.0824 0.3785 0.1511; 0.1344 0.3664 0.4216; 0.0866 0.3880 0.6648; 0.1480 0.3666 0.9035; 0.1388 0.6293 0.1262; 0.0997 0.6288 0.3961; 0.1281 0.6252 0.6400; 0.1042 0.6096 0.8823; 0.0902 0.8740 0.1632; 0.1490 0.8792 0.4012; 0.0956 0.8730 0.6478; 0.1425 0.8596 0.8950; 0.3925 0.1109 0.1336; 0.3608 0.0541 0.3992; 0.4280 0.1423 0.6177; 0.3610 0.1360 0.8760; 0.3628 0.3623 0.1187; 0.3866 0.3241 0.3728; 0.3370 0.3620 0.6368; 0.3975 0.3909 0.8718; 0.4035 0.6187 0.1384; 0.3696 0.6993 0.3944; 0.3585 0.6182 0.6415; 0.3502 0.6259 0.8992; 0.3386 0.8513 0.1718; 0.3536 0.8901 0.6314; 0.3805 0.8903 0.9055; 0.6403 0.1450 0.1182; 0.6040 0.1317 0.3679; 0.6730 0.1254 0.6113; 0.6047 0.1248 0.8605; 0.6017 0.3917 0.1303; 0.6463 0.3764 0.3701; 0.6108 0.3703 0.6405; 0.6466 0.3775 0.8824; 0.6458 0.6463 0.1420; 0.6158 0.6328 0.3763; 0.6474 0.6246 0.6354; 0.6164 0.6195 0.8971; 0.5814 0.9041 0.1455; 0.6322 0.8807 0.3857; 0.6458 0.8844 0.6323; 0.6574 0.8925 0.9100; 0.8761 0.1452 0.1550; 0.8603 0.1193 0.4008; 0.9176 0.0995 0.6577; 0.8534 0.1478 0.8908; 0.8416 0.4043 0.1146; 0.8894 0.3757 0.3712; 0.8503 0.3816 0.6196; 0.8969 0.3891 0.8729; 0.8959 0.6389 0.1440; 0.8553 0.6195 0.3901; 0.8844 0.6360 0.6371; 0.8611 0.6353 0.8946; 0.8326 0.8793 0.1552; 0.8977 0.8599 0.4352; 0.8848 0.8820 0.8201"}}, "notes_on_the_results": {"doubts": ["The cell that is listed as tetragonal is so only on average. It has distorted with the cell's own period, and only 33% of the Hf and Zr that could have eight bonds keep them. An undistorted tetragonal phase would lie higher."]}, "run_times": ["one phase's search with PET-MAD, and its r²SCAN+rVV10 relaxations in our DFT code, 5 runs (94 atoms): 1,228 to 3,048 s each on 4 vCPUs (AMD EPYC).", "one phase's search with PET-MAD, and its r²SCAN+rVV10 relaxations in our DFT code, 5 runs (94 atoms): 2,036 to 3,529 s each on 8 vCPUs (AMD EPYC).", "tighter r²SCAN+rVV10 relaxations of the phases in our DFT code, 4 runs (94 atoms): 58 to 105 s each on 8 vCPUs (AMD EPYC, AMD EPYC 9755).", "one phase's r²SCAN+rVV10 relaxations in our DFT code as a clamped film, with starts and steps from PET-MAD, 5 runs (94 atoms): 321 to 747 s each on 8 vCPUs (AMD EPYC, AMD EPYC 9755, Intel Xeon).", "r²SCAN+rVV10 single points in our DFT code, with a search for lower electronic states and Bader charges (94 atoms): 785 s on 8 vCPUs (AMD EPYC 9755).", "the phases, bands and saddle relaxed again in r²SCAN, in our DFT code, with steps from PET-MAD (94 atoms): 333 s on 8 vCPUs (AMD EPYC 9755).", "tighter r²SCAN relaxations of the phases in our DFT code (94 atoms): 230 s on 8 vCPUs (AMD EPYC 9755).", "r²SCAN single points in our DFT code, with a search for lower electronic states (94 atoms): 258 s on 8 vCPUs (AMD EPYC 9755).", "the phases, bands and saddle relaxed again in PBEsol, in our DFT code, with steps from PET-MAD (94 atoms): 148 s on 8 vCPUs (AMD EPYC 9755).", "tighter PBEsol relaxations of the phases in our DFT code (94 atoms): 137 s on 8 vCPUs (AMD EPYC 9755).", "PBEsol single points in our DFT code, with a search for lower electronic states (94 atoms): 51 s on 8 vCPUs (AMD EPYC 9755).", "the phases, bands and saddle relaxed again in LDA, in our DFT code, with steps from PET-MAD (94 atoms): 263 s on 8 vCPUs (AMD EPYC 9755).", "tighter LDA relaxations of the phases in our DFT code (94 atoms): 126 s on 8 vCPUs (AMD EPYC 9755).", "LDA single points in our DFT code, with a search for lower electronic states (94 atoms): 69 s on 8 vCPUs (AMD EPYC 9755).", "HSE06 single points in our DFT code, with a search for lower electronic states (94 atoms): 27 s on one H100."]}